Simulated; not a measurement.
{"formula": "SrBi6O4(PO4)4", "space_group": "P-1", "property": "point defect", "of": {"defect": "interstitial Sr"}, "method": {"name": "r²SCAN supercell at one k-point, searched from several starting structures in PBEsol, corrected for its size, and set against HSE06's band edges", "program": "VASP 6.6.1, with our DFT code for the band edges and the permittivity, and pydefect 0.10.1 for the correction", "known_error": "This sort of defect wasn't checked systematically, but donors' levels deeper than 0.1 eV were 0.4 eV from measured ones on average, and anion vacancies' 0.6 eV; formation energies were 0.5 eV off for Schottky and Frenkel pairs, nearly all in halides, and a like calculation of neutral oxygen vacancies was 0.8 eV off."}, "notes": ["Charges from +2 to 0 were calculated, in a supercell of 93 atoms whose images lie 10.1 Å apart. There, at one mean-value k-point, away from Γ, VASP relaxed seven defect structures with PBEsol, and then, with r²SCAN, the best at each charge that the defect held. A relaxation stops, often at its first step in the second functional, once it is predicted to gain under 4 meV more in the first or 8 meV in the second, and that gain is counted. One that runs out of steps may have up to 50 meV left. The size correction (after Kumagai and Oba) uses a static permittivity of 17 to 58 by axis.", "The band edges are HSE06's, by our DFT code, 4.9 eV apart. Aligned by the mean electrostatic potential, HSE06's valence-band top lies 0.61 eV below r²SCAN's, and its conduction-band bottom 0.21 eV above r²SCAN's, whose gap is 4.11 eV with the supercell's settings. These values leave out spin–orbit coupling, which narrows the ground state's gap by 0.55 eV. Unless it is said below, a deep level stays put while those edges move, so its depth changes by that edge's shift.", "Only its likeliest places were calculated, so a lower one may have been missed. Only the nearest neighbours are listed, so longer bonds may be left out.", "The remaining notes are on the crystal's structure and ground state.", "With spin–orbit coupling a gap in r²SCAN is usually too narrow, so it needn't be nearer the real one than the gap without."], "caution": "Some of these results are doubtful; see the notes after them.", "structure": {"cell": {"a": 6.979, "b": 7.625, "c": 9.215, "alpha": 107.25, "beta": 93.22, "gamma": 112.18}, "sites": [["Sr", "1a", 0, 0, 0], ["Bi", "2i", 0.1941, 0.6954, 0.6731], ["Bi", "2i", 0.3322, 0.1262, 0.5102], ["Bi", "2i", 0.4352, 0.7892, 0.0837], ["P", "2i", 0.0475, 0.2684, 0.7581], ["P", "2i", 0.3456, 0.3982, 0.2576], ["O", "2i", 0.0477, 0.7891, 0.4142], ["O", "2i", 0.1228, 0.8269, 0.1556], ["O", "2i", 0.1288, 0.261, 0.2782], ["O", "2i", 0.1493, 0.5005, 0.8333], ["O", "2i", 0.2123, 0.1779, 0.76], ["O", "2i", 0.3226, 0.9057, 0.9011], ["O", "2i", 0.353, 0.3261, 0.0844], ["O", "2i", 0.3737, 0.6196, 0.314], ["O", "2i", 0.4449, 0.9702, 0.6343], ["O", "2i", 0.4805, 0.6218, 0.6457]], "relaxed_in": "r²SCAN", "starting_structure": "a measured one from the Crystallography Open Database"}, "values": {"stable_charges": null, "transition_levels": null, "formation_energy_with_fermi_level_at_valence_band_top_eV": null, "formation_energy_with_fermi_level_in_mid_gap_eV": null}, "ground_state": {"method": "r²SCAN", "program": "our DFT code", "energy_above_hull_meV_per_atom": 0, "magnetic_order": "none"}, "notes_on_the_results": {"notes": ["The defect's levels aren't settled, since at a charge of 0 the whole cell rearranged. Started from the same rearrangement, the perfect supercell gains nothing that matters in PBEsol, so the rearrangement is the defect's own, and reaches too far for this cell.", "The study goes on without counting those runs of the defect, so none of the numbers below is settled. That leaves no calculated state at a charge of 0, though one there may be stable. It may lie far lower, so any formation energy below may be far too high, and any charge beyond those that were calculated is a guess. As the Fermi level rises through the gap, the defect's charge goes from +2 to +1, then 0. (+2/+1) lies 3.87 eV above the valence-band top and 1.06 eV below the conduction-band bottom: its electron traps itself on a pair of Bi that were 3.63 Å apart. That comes from the closed shell's own orbital, counted from the band edge, which avoids the self-interaction that spreads such a carrier. This level moves with that edge, so HSE06's shift is no part of its depth. In our tests an electron that spreads this far over its neighbours came out up to 1 eV deeper than in HSE06, where that charge often wasn't stable. (+1/0) isn't settled: at a charge of 0, a state that holds its electron may be missing. It isn't known whether the defect can turn negative.", "At a charge of +2, it has 7 O at 2.36 to 2.86 Å. At a charge of +1 the defect has the trapped electron. It is shared by two Bi, which close from 3.63 to 3.37 Å and hold 30% of its orbital each.", "Formation energy, not settled: 2.17 eV with the Fermi level in mid-gap (−2.76 eV at the valence-band top and 6.02 eV or less at the conduction-band bottom), under the conditions of growth that favour the defect most, with a chemical potential, counted from the element at 0 K, of −5.13 eV for Sr, in equilibrium with elemental Bi, solid Sr₃(PO₄)₂ from the Materials Project and solid Bi₁₅O₂₁(PO₄) from the Materials Project. Under the conditions that favour it least, it costs 2.27 eV more. Where the energy is below zero, the defect would form until it had moved the Fermi level.", "At a charge of +1 the defect can capture a hole from the valence-band top, which frees 3.87 eV. Its luminescence isn't settled, since its levels aren't, so these numbers are only for information. The atoms then move, by 5.2 amu^½ Å in mass-weighted distance, and give 1.19 eV to phonons, so the emission peaks at 2.68 eV. Of that relaxation, 0.34 eV is the correction for the cell's size, mostly for the ions' polarisation beyond it. The motion and its forces are only those within the cell. By the forces that set off that motion, the phonons' mean energy is 51 meV, and so the Huang–Rhys factor is 24. That makes the band 0.58 eV wide at half its height in the cold, and 0.67 eV at 300 K. The two states' parabolas cross 1.5 eV up, which is the classical barrier to capture without light. Any error in HSE06's gap passes into these energies.", "These further numbers aren't settled. A state at a charge of 0 isn't counted, since the whole cell rearranged. If it is counted, then by r²SCAN's own states, at +2, +1 and 0, without the trapped one, the metastable (+1/0) lies 1.30 eV below the conduction-band bottom, and (+2/0) lies 1.01 eV below the conduction-band bottom.", "The remaining notes are on the crystal's structure and ground state.", "Without spin–orbit coupling, a wide gap in r²SCAN of an oxide of Bi is typically within about 10% of the measured edge of absorption."]}, "run_times": {"this_property": ["Our DFT code, r²SCAN single point (31 atoms, 24 k-points): 7 s on 16 vCPUs (AMD EPYC).", "Our DFT code, HSE06 single point with band energies (31 atoms, 18 k-points, bands at 4 k-points): 3.6 min on 16 vCPUs (AMD EPYC).", "Our DFT code, r²SCAN single point with band energies (31 atoms, 60 k-points, bands at 4 k-points): 19 s on 16 vCPUs (AMD EPYC).", "Our DFT code, r²SCAN DFPT Γ-point phonons, permittivity and Born charges with their ground state (31 atoms, 24 k-points, further k-points of its own for the field's response): 2.0 min on 16 vCPUs (AMD EPYC).", "pydefect, finite-size charge corrections, 14 runs: 2 to 7 s each on 4 vCPUs (AMD EPYC), summing to 44 s.", "Its runs, timed or not, include those on the perfect crystal, and any on an element, but not those behind its hull of competing phases."]}}